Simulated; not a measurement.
{"material": "amorphous Zn₅₄In₄₆ oxide", "family": "amorphous oxide semiconductors", "design": {"base": "Zn", "second": "In", "second_percent": 46, "third": null, "third_percent": 0, "fourth": null, "fourth_percent": 0}, "nominal_atomic_percent": {"In": 20.63, "O": 55.16, "Zn": 24.22}, "method": "One cell of this glass, which learned potentials quenched from the melt and DFT then relaxed. One cell's values scatter about the glass's. Springs kept the hot anions from pairing. So fast a quench leaves more disorder than a real glass has, and the composition may really crystallise or unmix. VASP then calculated the cells in r²SCAN+rVV10 at one k-point, without spin. A cell counts as relaxed if no force is over 0.15 eV/Å. A learned potential proposes how the ions follow a strain or a field, and directions in which it slides are pinned. That can leave one cell's modulus a fifth too high. The moduli are Voigt's averages, an upper bound. Neighbours are counted within 1.32 times the cation's usual distance to its three nearest anions, and their means are over the cations. The mean bond length averages each kind of bond's median. The formation energy is from the elements' crystals and molecules, whose runs had their own cutoff and k-meshes, with no correction. The electrons' responses are plain r²SCAN's. ε∞ is from our DFT code, by perturbation theory on a 3×3×3 mesh, with the cells as VASP had relaxed them. The ions' part of κ is VASP's, with Born charges from a finite field at one k-point. The spectrum is VASP's, of independent electrons on a 3×3×3 mesh, with the empty bands raised by HSE06's shift. Tauc's line is fitted where α is 30,000 to 200,000 per cm, and no gap is given where it ends well below the cells' lowest transitions. The index is at 633 nm, from our DFT code's ε∞, with that spectrum's dispersion.", "check_against_measurements": {"summary": "Against measurements on dense films and bulk glasses of oxides and oxynitrides, this method's mean error, and its root-mean-square error in a change, were: density 1% low and 5% (45 cases); Young's modulus 18% low and 21% (29 cases); index 1% high and 3% (34 cases); dielectric constant κ 3% low and 37% (76 cases); Tauc gap 13% low and 23% (31 cases, and 1 with no value). Over amorphous materials of all sorts, they were 1% high and 2% for 50 bond lengths, and 1% high and 13% for 53 coordination numbers. No formation energy or thermal conductivity was compared. Those cases had ε∞ from VASP's finite field at one k-point, so the index and κ with our DFT code's ε∞ haven't been compared with measurements.", "properties": {"density": {"bar": "met", "least_change_taken_as_resolved": "12%"}, "Young's modulus": {"bar": "missed, with an error in a change of 21% (23% among films), against a bar of 11% and 64% for predicting no change", "least_change_taken_as_resolved": "26%"}, "refractive index": {"bar": "missed, with an error in a change of 4.1% among films, against a bar of 3.5% and 19% for predicting no change", "least_change_taken_as_resolved": "7%"}, "dielectric constant κ": {"bar": "missed, with an error in a change of 37% (45% among films), against a bar of 15% and 90% for predicting no change", "least_change_taken_as_resolved": "57%"}, "mean bond length": {"bar": "missed, with an error in a change of 2.7% among films, against a bar of 2% and 22% for predicting no change", "least_change_taken_as_resolved": "4%"}, "mean coordination number": {"bar": "missed, with an error in a change of 13% (15% among films), against a bar of 10% and 69% for predicting no change", "least_change_taken_as_resolved": "17%"}}}, "atoms_in_the_cell": {"In": 20, "O": 53, "Zn": 23}, "density_g_per_cm3": 6.237, "youngs_modulus_gpa": 101.619, "mean_coordination": 4.744, "mean_bond_length_angstrom": 2.075, "formation_energy_ev_per_atom": -1.649, "static_dielectric_constant": 14.31, "refractive_index": 2.259, "bulk_modulus_gpa": 109.701, "shear_modulus_gpa": 37.759, "electronic_dielectric_constant": 4.567, "hse06_gap_between_levels_at_gamma_ev": 1.952, "failures": [], "structure_from_the_learned_potential": {"cubic_cell_side_angstrom": 10.784, "positions_angstrom": {"In": [[0.555, 2.414, 0.534], [0.605, 9.255, 9.688], [7.273, 10.601, 3.546], [5.033, 4.982, 8.968], [3.077, 7.293, 9.963], [8.126, 10.239, 9.68], [0.481, 1.22, 8.214], [5.421, 8.761, 1.483], [8.801, 9.235, 6.761], [6.007, 7.536, 7.217], [8.6, 7.798, 1.279], [1.704, 4.253, 2.985], [6.952, 6.493, 4.207], [6.888, 4.198, 6.653], [3.656, 1.013, 3.037], [1.149, 10.285, 5.101], [8.76, 6.753, 8.79], [6.435, 3.245, 3.644], [2.201, 8.459, 2.214], [8.091, 2.925, 9.529]], "O": [[5.164, 2.261, 2.217], [10.33, 8.167, 8.31], [2.134, 6.3, 6.598], [6.731, 10.314, 1.393], [9.373, 0.19, 8.079], [0.307, 4.444, 1.282], [9.438, 6.353, 10.722], [7.878, 1.786, 3.493], [8.541, 2.965, 7.319], [5.232, 10.718, 4.111], [2.884, 3.814, 4.78], [2.813, 9.328, 9.396], [8.702, 6.262, 2.768], [0.09, 6.543, 4.588], [7.63, 7.738, 5.784], [10.088, 1.431, 1.785], [6.72, 7.313, 0.617], [0.563, 9.485, 2.99], [4.341, 0.984, 7.276], [7.017, 5.771, 8.177], [7.855, 4.582, 4.8], [5.516, 5.881, 5.815], [3.486, 10.185, 1.664], [3.841, 7.516, 1.121], [2.375, 2.593, 1.756], [4.286, 1.519, 10.463], [7.599, 10.735, 5.755], [3.8, 4.052, 7.515], [4.596, 6.962, 8.668], [7.566, 8.629, 8.482], [10.503, 8.87, 5.691], [10.229, 2.804, 9.518], [7.745, 3.965, 0.532], [1.954, 5.565, 9.584], [2.483, 1.115, 4.706], [5.456, 7.819, 3.398], [2.626, 8.701, 4.381], [4.654, 4.819, 0.214], [1.134, 0.59, 10.186], [1.225, 7.844, 0.387], [1.542, 10.521, 7.219], [2.485, 6.188, 2.983], [8.687, 9.165, 2.945], [6.219, 3.314, 8.592], [5.901, 5.117, 2.818], [7.021, 1.134, 9.888], [5.763, 2.71, 5.546], [10.457, 1.156, 5.255], [1.074, 3.021, 7.256], [4.848, 9.19, 6.589], [0.027, 3.62, 4.066], [9.547, 9.447, 0.174], [9.869, 5.703, 7.356]], "Zn": [[3.864, 2.546, 6.109], [8.819, 1.361, 6.312], [5.702, 0.343, 6.058], [3.029, 0.081, 10.631], [1.998, 6.886, 4.762], [5.181, 1.73, 8.781], [0.567, 5.961, 0.012], [3.987, 3.162, 0.784], [2.009, 4.746, 7.871], [3.366, 10.01, 7.585], [0.285, 7.113, 6.703], [9.649, 5.139, 4.481], [6.432, 5.369, 0.878], [10.071, 10.363, 1.878], [10.037, 8.135, 3.933], [4.511, 8.922, 4.7], [10.201, 3.926, 7.678], [3.724, 5.25, 5.87], [1.216, 2.586, 5.333], [4.338, 6.162, 2.533], [9.18, 4.854, 1.416], [9.776, 2.038, 3.576], [5.985, 1.192, 0.792]]}}, "structure_relaxed_by_dft": {"cubic_cell_side_angstrom": 10.736, "positions_angstrom": {"In": [[0.58, 2.445, 0.572], [0.614, 9.238, 9.708], [7.218, 10.535, 3.517], [5.005, 4.965, 8.919], [3.042, 7.23, 9.911], [8.056, 10.198, 9.616], [0.498, 1.175, 8.166], [5.367, 8.782, 1.438], [8.807, 9.199, 6.652], [5.988, 7.509, 7.168], [8.51, 7.843, 1.19], [1.468, 4.445, 3.111], [6.965, 6.481, 4.151], [6.833, 4.158, 6.605], [3.59, 1.073, 3.028], [1.112, 10.142, 5.053], [8.739, 6.715, 8.667], [6.433, 3.248, 3.6], [2.215, 8.374, 2.218], [8.05, 2.944, 9.523]], "O": [[5.119, 2.291, 2.216], [10.331, 8.096, 8.329], [2.163, 6.273, 6.576], [6.717, 10.288, 1.316], [9.347, 0.161, 8.032], [0.231, 4.454, 1.334], [9.326, 6.314, 10.619], [7.819, 1.762, 3.407], [8.524, 2.979, 7.3], [5.192, 10.707, 4.075], [2.821, 3.806, 4.751], [2.812, 9.285, 9.375], [8.637, 6.401, 2.717], [0.237, 6.235, 4.179], [7.626, 7.688, 5.751], [10.098, 1.426, 1.814], [6.645, 7.331, 0.511], [0.552, 9.346, 2.982], [4.292, 0.969, 7.267], [7.012, 5.738, 8.109], [7.851, 4.582, 4.794], [5.501, 5.875, 5.754], [3.45, 10.158, 1.681], [3.837, 7.502, 1.073], [2.314, 2.68, 1.847], [4.238, 1.588, 10.442], [7.56, 10.691, 5.724], [3.814, 4.019, 7.452], [4.551, 6.928, 8.588], [7.563, 8.592, 8.389], [10.485, 8.579, 5.606], [10.19, 2.835, 9.506], [7.69, 3.929, 0.594], [1.861, 5.538, 9.5], [2.474, 1.055, 4.744], [5.495, 7.837, 3.341], [2.634, 8.681, 4.395], [4.601, 4.861, 0.214], [1.135, 0.623, 10.143], [1.202, 7.78, 0.399], [1.484, 10.361, 7.184], [2.581, 6.21, 2.971], [8.653, 9.149, 2.932], [6.199, 3.316, 8.566], [5.943, 5.111, 2.767], [6.979, 1.153, 9.82], [5.724, 2.679, 5.5], [10.377, 1.005, 5.244], [1.085, 2.964, 7.236], [4.843, 9.153, 6.554], [10.675, 3.542, 4.237], [9.512, 9.454, 0.155], [9.876, 5.654, 7.095]], "Zn": [[3.808, 2.498, 6.058], [8.768, 1.364, 6.312], [5.659, 0.369, 6.019], [3.035, 0.103, 10.592], [1.974, 6.893, 4.759], [5.141, 1.739, 8.752], [0.499, 5.929, 0.033], [3.911, 3.224, 0.849], [2.028, 4.669, 7.819], [3.341, 9.936, 7.542], [0.48, 7.167, 6.874], [9.707, 5.083, 5.06], [6.425, 5.397, 0.814], [10.024, 10.316, 1.927], [9.976, 7.871, 3.802], [4.524, 8.887, 4.658], [10.189, 3.915, 7.755], [3.743, 5.192, 5.766], [1.204, 2.485, 5.309], [4.374, 6.108, 2.429], [9.078, 4.893, 1.519], [9.696, 2.021, 3.596], [5.963, 1.252, 0.794]]}}, "run_times": ["r²SCAN response to a field in our DFT code, 4 runs (96 to 98 atoms): 30 to 36 s each on one H100."]}